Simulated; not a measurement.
{"title": "Selective deposition: a molecule's loss from a full layer of SiMe(NMe₂)₃ [tris(dimethylamino)(methyl)silane] on bare W(110), by heat", "notation": "A star marks what is bound to the surface. Where an atom or a bond is called the face's, it may be the layer's.", "scope": "Only a few sorts of loss were searched, and “the by-product” is whatever leaves the layer. The molecule's going back as it came isn't among them. What a scission leaves on the metal wasn't followed further.", "series": [{"series": "Selective deposition: a molecule's loss from a layer of SiMe(NMe₂)₃ [tris(dimethylamino)(methyl)silane] on each surface, by heat", "what_changes": "the surface"}, {"series": "Selective deposition: a molecule's loss from a layer of each inhibitor on bare W(110), by heat", "what_changes": "the inhibitor"}], "method": {"slab": "The slab was cut from the bulk crystal, with 4 atomic layers. The lowest 2 are held at the bulk's places. Its pattern was then repeated in a wider cell. It carries a layer of SiC₅H₁₅N₂ and C₂H₆N from SiMe(NMe₂)₃, held by Si–W and N–W bonds (SiMe(NMe₂)₃ → SiC₅H₁₅N₂* + C₂H₆N*), with 2 in the cell, or 1.3 per nm². Learned potentials proposed that packing, and it's full by our own criterion. For each sort of loss up to three molecules were tried, from the half that the potential finds better held (or the nearest pairs, for a disulfide), and the easiest is given. A weaker one may go sooner, and the last ones later. For this record DFT relaxed all but the 42 held atoms of the slab's 148 (W₈₄Si₂C₁₄H₄₂N₆), in a periodic cell of 12.94 by 12.94 Å at 118° (1.48 nm²) that is 27.5 Å high.", "dft": "Plane-wave PAW DFT, with a cutoff of 510 eV (around which the plane waves fade out), a 2×2 mesh of k-points shifted from Γ by 0.5 and 0.5 of a step, Gaussian smearing of 0.2 eV and a dipole correction. Structures were converged on r²SCAN+rVV10's own forces, to 0.03 eV/Å unless a doubt says otherwise, by our optimiser, in which a learned potential only chooses the next point. Each energy is then a single point with a search for lower electronic states, magnetic ones included. The values in optB88-vdW, rev-vdW-DF2 and RPBE are such single points on r²SCAN+rVV10's structures, and not those methods' own minima or saddles. RPBE has no dispersion term, so can put a state that dispersion binds, as it does a large adsorbed molecule, far too high.", "search_for_reactions": "The sorts of reaction were chosen by rule, from the molecule's groups and the face's sites. Each was searched with the potential PET-MAD (PET-MAD-S 1.6, learned from r²SCAN without spin), with D3(BJ) added, from many conformers at a few sites of each kind, by climbing from half-made bonds and by driving them. DFT followed the likeliest paths of the likeliest sorts, going by their tops and by how firmly their products are held. A product is its own path's, and a lower one may lie at another site. A saddle has a negative curvature in DFT, and was followed down on both sides. No barrier was searched for between the layer and a path's own start. A lower path, or another reaction altogether, may exist.", "warnings": "The optimiser's points go through the program's interface for dynamics, which can warn of a trajectory's energy whenever the search jumps to an unrelated structure. A real change of electronic state at a given structure shows against its single point, and is then listed as a doubt.", "states": "All of these are r²SCAN+rVV10's, unless a key names another method. An atom's number is its place in the cell, and a bonded neighbour is any atom within about 1.3 times the sum of the covalent radii, which at a saddle can be a mere contact. Energies count from the surface before the step, with any arriving gas far away. An imaginary wavenumber is from DFT's curvature along a direction that the optimiser's model gave, so its size is a lower limit. The dipole is the whole cell's, and is positive where its positive end is on top. Lists of vibrations hold the other atoms still, and so can give a smaller imaginary one. Positions are those of the molecule and the atoms that hold it, with the vacuum along +z."}, "known_errors": ["This method's transition states missed our check against measurements: r²SCAN+rVV10 put 18 of 19, mostly of small molecules on silicon and metals, lower against the gas than experiments do, and was off by 0.38 eV on average (76% of their mean size, or 3.7 decades in a rate at 250 °C), and rev-vdW-DF2 by 0.30 eV (59%). A second check judged r²SCAN+rVV10's mean errors by pass marks that we fixed beforehand. Its measurements are mostly of small molecules, and its desorptions mostly of weakly bound ones, near 200 K. The 55 free-energy barriers to desorption from metals were 22% off, mostly too high, which passes, but is no better than guessing one value for all (rev-vdW-DF2 was 30% off, mostly too low, and misses). Without Au and Ag r²SCAN+rVV10's error is 32%, which would miss. The 31 on bare oxides and graphite were 18% off, which passes (rev-vdW-DF2 was 29% off, and misses). The 20 prefactors of desorption were 1.5 decades off, mostly too high, which only just passes, but is no better than guessing one value for all. The 16 free-energy barriers to a first reaction on metals were 26% off, mostly too low, which misses (rev-vdW-DF2 was 26% off, mostly too low, and misses). The 14 free-energy barriers to a layer's decomposition on metals were 51% off, mostly too high, which misses, and is no better than guessing one value for all (rev-vdW-DF2 was 50% off, and misses). The worst was four times too high, in a perfect layer that left its fragments no free site, and 3 more layers gave no value. The 10 chances that a precursor reacts at a collision were 4.2 decades off, too high in 8, which misses, and is no better than guessing one value for all (rev-vdW-DF2 was 4.0 decades off, too high in 8, and misses). About half of those references are our estimates from the dose that saturates a face, whereas the calculation is for its best site. The 12 chances that H₂ or CH₄ reacts at a collision with a metal were 1.6 decades off, too high in 12, which passes (rev-vdW-DF2 was 1.0 decades off, too high in 10, and passes). The 43 full layers' densities were 27% off, which misses. On metals the outcome was right for 42 of 43 molecules that react on heating, and 18 of 27 that leave whole, which misses. Another 5 of its slowest cases hadn't ended. No rate was checked for a precursor of Mo, Ru or Hf, on a native oxide, or for any precursor on a layer.", "Outside the rates, energies are electronic ones, extrapolated to no smearing, with no zero-point, thermal or entropy terms and no spin–orbit coupling. They hold for this slab and coverage, and the slab's size wasn't varied for this case.", "The layer is one small, perfect patch, and its neighbours' rearranging adds noise to every energy. A molecule beside a gap, a step or an earlier loss may go much sooner. One that has made further bonds to the face or to its neighbours, which this layer leaves out, may go much later.", "These are calculated steps on ideal slabs, and no forecast of whether or where a film grows, even where the methods agree. A rule that we built on such steps called 22 of 50 published cases of selective deposition rightly (44%), where always saying “no selectivity” gets 25."], "doubts": ["Some of these results are doubtful; see the notes after them."], "reactions": [{"sort": "Si–C scission", "equation": "C₅H₁₅N₂Si* → CH₃* + C₄H₁₂N₂Si*", "reacting_bonds": {"where_the_path's_search_began": "with the C brought to a W atom bonded to one N, one Si and ten W, for the first molecule that was tried", "bonds_to_break": ["Si85–C86"], "pairs_that_the_search_drew_together": ["C86–W81"], "bonds_free_to_break_or_stay": ["N91–W81", "N100–W77"]}, "outcome": "One saddle was found on the path.", "doubts": ["Some of these results are doubtful; see the notes after them."], "values": [{"quantity": "energy of the highest saddle, from the surface before it", "eV": {"r²SCAN+rVV10": 1.21, "optB88-vdW": 1.16, "rev-vdW-DF2": 1.13, "RPBE": 0.86}, "agreement": "The slab's 3 methods with dispersion agree on the sign, and span 0.08 eV, or 7% of r²SCAN+rVV10's value. RPBE, without dispersion, has the same sign as r²SCAN+rVV10."}, {"quantity": "reaction energy with all the products on the surface, from the surface before it", "eV": {"r²SCAN+rVV10": 1.14, "optB88-vdW": 1.06, "rev-vdW-DF2": 1.05, "RPBE": 0.82}, "agreement": "The slab's 3 methods with dispersion agree on the sign, and span 0.09 eV, or 8% of r²SCAN+rVV10's value. RPBE, without dispersion, has the same sign as r²SCAN+rVV10."}], "states": [{"state": "the path's start", "is": "a minimum", "energy_eV": 0.61, "lengths_Å": {"Si85–C86": 1.91, "C86–W81": 3.91, "N91–W81": 2.3, "N100–W77": 3.68}, "other_bonds_since_the_reactants": "W82–C86 and W82–H87 formed"}, {"state": "the saddle", "is": "a saddle", "energy_eV": 1.21, "lengths_Å": {"Si85–C86": 2.5, "C86–W81": 3.9, "N91–W81": 2.33, "N100–W77": 3.64}, "imaginary_wavenumber_per_cm": 113, "bonded_neighbours_Å": {"W77": "Si85 2.44, 10 W at 2.68 to 3.21", "W81": "N91 2.33, 10 W at 2.72 to 3.21, Si85 2.73", "Si85": "N100 1.74, N91 1.84, W77 2.44, W81 2.73, W82 2.84, W76 3.06", "C86": "H87 1.09, H89 1.09, H88 1.10, W82 2.31", "N91": "C90 1.47, C92 1.47, Si85 1.84, W81 2.33", "N100": "C101 1.45, C99 1.45, Si85 1.74"}, "bader_charges_e": {"W77": -0.01, "W81": 0.22, "Si85": 1.43, "C86": -0.43, "N91": -1.46, "N100": -1.51}, "work_function_eV": 2.93, "dipole_e_Å": 1.74, "other_bonds_since_the_reactants": "W76–Si85 and W82–C86 formed"}, {"state": "the path's end", "is": "a minimum", "energy_eV": 1.14, "lengths_Å": {"Si85–C86": 3.11, "C86–W81": 3.96, "N91–W81": 2.33, "N100–W77": 3.69}, "bonded_neighbours_Å": {"W77": "Si85 2.48, 10 W at 2.68 to 3.22", "W81": "N91 2.33, Si85 2.70, 10 W at 2.72 to 3.22", "Si85": "N100 1.74, N91 1.84, W77 2.48, W76 2.66, W81 2.70", "C86": "H87 1.09, H89 1.09, H88 1.09, W82 2.25", "N91": "C90 1.47, C92 1.47, Si85 1.84, W81 2.33", "N100": "C101 1.45, C99 1.45, Si85 1.74"}, "bader_charges_e": {"W77": -0.01, "W81": 0.21, "Si85": 1.26, "C86": -0.37, "N91": -1.45, "N100": -1.51}, "work_function_eV": 2.95, "dipole_e_Å": 1.73, "other_bonds_since_the_reactants": "W76–Si85 and W82–C86 formed, and W82–Si85 parted"}], "vibrations_at_its_top": {"method": "r²SCAN+rVV10, harmonic, with imaginary wavenumbers written as negative", "moving_atoms": "CH5Si", "zero_point_energy_less_the_reactants_eV": -0.05, "wavenumbers_per_cm": [3137, 3060, 3006, 2950, 2601, 1456, 1430, 1292, 1227, 1196, 1059, 1006, 649, 547, 528, 449, 382, 338, 263, 217, -91]}, "positions_Å": {"the saddle": "W76 10.19 1.67 12.65; W77 10.05 4.37 12.65; W81 12.80 2.71 12.72; W82 12.50 5.46 12.89; Si85 11.19 3.71 14.70; C86 12.57 5.72 15.19; H87 13.55 6.18 15.32; H88 12.57 4.95 15.96; H89 11.80 6.43 15.49; C90 13.87 2.92 15.67; N91 12.59 2.57 15.04; C92 12.18 1.29 15.62; C99 8.98 4.22 16.32; N100 10.35 3.75 16.22; C101 10.97 3.72 17.53", "the path's end": "W76 10.18 1.66 12.66; W77 10.05 4.39 12.65; W81 12.80 2.73 12.73; W82 12.49 5.46 12.89; Si85 10.97 3.23 14.65; C86 12.53 5.88 15.11; H87 13.50 6.16 15.51; H88 12.19 5.04 15.71; H89 11.81 6.67 15.36; C90 13.77 3.04 15.73; N91 12.60 2.47 15.04; C92 12.47 1.09 15.53; C99 8.92 4.06 16.31; N100 10.21 3.41 16.21; C101 10.83 3.26 17.51"}, "notes_on_the_results": {"doubts": ["The path's start lies 0.61 eV above the surface before the step. No path up to it was converged, so a higher saddle may lie there."]}}], "rates": {"about": "Rates are by transition-state theory, from each named method's energies on r²SCAN+rVV10's structures, with a value for each temperature. The spread is the range of the methods' logarithms. rev-vdW-DF2 and optB88-vdW are close kin, so their agreement shows little. Gases are ideal, with their translation, rigid rotation, symmetry number and spin. Calculated vibrations are r²SCAN+rVV10's harmonic ones, of the whole molecule and of the surface's light atoms that it engages. A small imaginary one counts as real, and any under 50 cm⁻¹ is raised to that. Estimated vibrations come from a rule of ours, which turns a gas's rigid motions into soft vibrations and is fitted to calculated ones, so their prefactors are only typical ones. On 919 calculated states, most of them outside that fit, it misses the free energy's thermal part by 12% on average (about 13-fold in a rate at 280 °C), and by far more with bulky ligands, so it's shifted to match a like calculated state where there is one. “At once” marks a constant over kT/h, about 10¹³ s⁻¹, where this theory fails and no spread is given. A reaction's rate is how fast an unreacted site is converted for good, if that were its only reaction. A product can fall back until its by-product leaves, or until a further step uses it up, which is assumed to take a second. Only the time that a site spends unreacted is counted, so a rate can exceed that step's. Tunnelling, other conformers and a weakly bound molecule's free gliding are left out, so the spread isn't the whole error. These are single steps on an ideal face, and not rates of growth.", "celsius": [150, 250, 350, 450], "reactions": [{"equation": "C₅H₁₅N₂Si* → CH₃* + C₄H₁₂N₂Si*", "note": "By r²SCAN+rVV10 at 150 °C its product mostly falls back, so its rate rests on the assumed further step, and would be higher if that is quicker, as when its parts move apart on the metal or one of them desorbs.", "vibrations": "calculated and estimated", "over_its_transition_state": {"log10_prefactor_per_second_at_250_C": 12.9, "arrhenius_activation_energy_eV_at_250_C": {"r²SCAN+rVV10": 1.18, "rev-vdW-DF2": 1.1, "optB88-vdW": 1.13}, "log10_rate_constant_per_second": {"r²SCAN+rVV10": [-1.1, 1.6, 3.4, 4.7], "rev-vdW-DF2": [-0.2, 2.3, 4.0, 5.2], "optB88-vdW": [-0.5, 2.0, 3.8, 5.0], "spread": [0.9, 0.7, 0.6, 0.5]}}, "log10_reverse_rate_constant_per_second": {"r²SCAN+rVV10": [12.2, 12.4, 12.6, 12.7], "rev-vdW-DF2": [12.0, 12.3, 12.5, 12.6], "optB88-vdW": [11.7, 12.1, 12.3, 12.5], "spread": [0.5, 0.3, 0.3, 0.2]}, "log10_rate_of_first_reaching_its_product_per_site_per_second": {"r²SCAN+rVV10": [-1.1, 1.6, 3.4, 4.7], "rev-vdW-DF2": [-0.2, 2.3, 4.0, 5.2], "optB88-vdW": [-0.5, 2.0, 3.8, 5.0], "spread": [0.9, 0.7, 0.6, 0.5]}, "log10_rate_per_site_per_second": {"r²SCAN+rVV10": [-13.3, -10.9, -9.2, -8.0], "rev-vdW-DF2": [-12.2, -10.0, -8.5, -7.4], "optB88-vdW": [-12.3, -10.0, -8.5, -7.4], "spread": [1.1, 0.9, 0.7, 0.6]}}]}, "notes_on_the_results": {"doubts": ["In C₅H₁₅N₂Si* → CH₃* + C₄H₁₂N₂Si* nothing was followed to the gas. Its products lie where the path ended, which may be far above their lowest places. So the molecule may decompose nearly as fast as it crosses that top.", "Its molecules also rest on the face by a fully bonded N, O or S. Scissions at that atom weren't searched, so the layer may go far sooner than this."]}, "run_times": ["r²SCAN+rVV10 relaxation, with the learned potential PET-MAD choosing the steps (148 atoms): 159 s on 16 vCPUs (AMD EPYC).", "r²SCAN+rVV10 single point, with a search for lower electronic states, 4 runs (148 atoms): 803 to 3,058 s each on 16 vCPUs (AMD EPYC, Intel Xeon).", "search for the step's paths with the learned potential PET-MAD and D3(BJ) (148 atoms): 5,373 s on 32 vCPUs (AMD EPYC).", "r²SCAN+rVV10 search for saddles and their ends in the DFT code, with the learned potential PET-MAD choosing the steps (148 atoms): 1,183 s on 16 vCPUs (Intel Xeon).", "rev-vdW-DF2 single point, with a search for lower electronic states (148 atoms): 1,217 s on 16 vCPUs (Intel Xeon).", "optB88-vdW single point, with a search for lower electronic states (148 atoms): 2,946 s on 16 vCPUs (Intel Xeon).", "RPBE single point, with a search for lower electronic states (148 atoms): 524 s on 16 vCPUs (Intel Xeon).", "rev-vdW-DF2 single points on 2 structures in the DFT code, with a search for lower electronic states (148 atoms): 1,394 s on 16 vCPUs (Intel Xeon).", "optB88-vdW single points on 2 structures in the DFT code, with a search for lower electronic states (148 atoms): 2,622 s on 16 vCPUs (Intel Xeon).", "RPBE single points on 2 structures in the DFT code, with a search for lower electronic states (148 atoms): 1,521 s on 16 vCPUs (Intel Xeon).", "r²SCAN+rVV10 force constants by finite differences in the DFT code, 4 runs (148 atoms): 605 to 5,967 s each on 16 vCPUs (Intel Xeon)."]}